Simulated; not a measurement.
{"property": "core-level binding energies and their shifts (XPS)", "surface": "bare CoSi₂(111), ending in a Si–Co–Si trilayer", "species": "Zr(NEtMe)4 (tetrakis(ethylmethylamido)zirconium), adsorbed whole. 3 of its N are each bonded to 1 Si of the surface; its Zr is bonded to 3 Co of the surface.", "structure_from": "r²SCAN+rVV10 in our DFT code relaxed it, after a search with a learned potential. It's the lowest structure found in which the adsorbate stays whole, and its reactions, which may lead lower, weren't searched for. In that functional it lies at -3.97 eV from the clean slab and the free adsorbate.", "series": ["Core levels after adsorption of compounds of Zr on bare CoSi₂(111), ending in a Si–Co–Si trilayer, changing the ligands", "Core levels after adsorption of Zr(NEtMe)4 on bare silicides and aluminides, changing the compound"], "slab": "The slab was cut from the bulk crystal, with 3 Si–Co–Si trilayers. The lowest is held at the bulk's places. Here its cell has 54 Si, 27 Co, Zr, 12 C, 4 N and 32 H in all, on 1.10 nm², which makes 0.91 of the added species per nm².", "definition": "A binding energy is the energy that takes one electron out of that atom's core shell, with the other electrons relaxed and the nuclei held, as in the main line of an X-ray photoelectron spectrum (XPS). It counts from the Fermi level. For a shift from a gas, the clean face's work function is added. A shift is this line less the other, so that a positive one is a higher binding energy. Its initial-state part is the change in the depth of the shell's Kohn–Sham level without a hole, and its final-state part is the rest, which is negative where the hole is better screened. Satellites, multiplets and vibrations are left out.", "method": "Plane-wave PAW DFT in VASP 6.6.1, in r²SCAN, RPBE and PBEsol, all on that one structure, with a cutoff of 450 eV, real-space projectors, Gaussian smearing of 0.15 eV, a shifted 3×3 mesh, and the Coulomb kernel cut off across the vacuum. The PAW files are Si_GW, Co, Zr_sv, C, N_GW and H. Each energy is the difference of two self-consistent total energies, with and without the hole (ΔSCF). The hole is spherical and has no spin, and the rest of the core is frozen. The runs have no spin. The electron goes to the Fermi level. Our own classical correction, for a charge and its mirror image with the calculated dipole, takes out the repulsion of the hole's periodic images. Charges are Bader's, from critic2, and count the hole's own. They're only a rough guide to a shift, since a hole makes its atom's basin swell, and the border between two atoms of one element moves easily. So a species' gain of Bader electrons overstates what the hole draws from the slab, most of all where its atom is bonded to the surface. A bond here is a distance within about 0.4 Å of the sum of two covalent radii.", "scale": "The calculation gives only differences, so each functional is made to match one measured line of each element, which no shift depends on: Zr 3d5/2 at 178.8 eV from the Fermi level in zirconium (as given by the X-Ray Data Booklet); N 1s at 405.52 eV in NH3 gas (as given by Jana and Herbert, 2023); C 1s at 290.84 eV in CH4 gas (as given by Wang and Chong, 2025); Co 2p3/2 at 778.06 eV from the Fermi level in CoTe₂ (as given by Shelke et al., 2025); Si 2p3/2 at 107.1 eV in SiH4 gas (our estimate from the 107.3 eV that Ozaki et al., 2016 give for Si 2p, which we take for the doublet's centre).", "known_errors": "Our lab check was on faces of metals, clean and with atoms or small molecules. r²SCAN missed 19 measured shifts of the substrate's own top atoms by 0.07 eV on average, or 20% of their mean size (RPBE by 0.06 eV and PBEsol by 0.06 eV), and by 0.1 at most, and had the right sign in 15 of the 15 of 0.2 eV or more. It missed 34 binding energies by 0.20 eV on average, or 0.05% (RPBE by 0.26 eV and PBEsol by 0.27 eV), and by 0.7 at most. In a change of those from one species or surface to another it missed by 0.29 eV, or 23% of the changes' mean size. That met our own marks. It had no case like this one, with such a species on this sort of substrate, so these values' errors may be larger. A transition metal's own line in a compound is less sure: r²SCAN missed 6 measured shifts of Ti, Cr, Fe and Co between gases by 0.45 eV on average, or 18% (HSE06 by 0.30 eV). The scale of Zr and Co is set in a metallic crystal, and carries over to other materials less well. On such scales r²SCAN's binding energies of gases were off from measurements by -0.1 to +0.1 eV for Sn, -1.2 to -0.3 eV for Ti, -1.1 to -0.3 eV for Cr, +0.3 to +0.4 eV for Fe and +0.2 to +0.9 eV for Co (at most 0.3%), and no other element was tested. A distance between such a line and another element's has that error too, and shifts between like compounds should be surer. On the molecules by which we chose the PAW files, r²SCAN's shifts differed on average from those of all-electron PySCF, whose whole core relaxes, by 0.05 eV for Zr (2%; 4 molecules; 0.05 eV in the final-state part alone), 0.04 eV for N (1%; 8 molecules; 0.02 eV in the final-state part alone), 0.05 eV for C (1%; 10 molecules; 0.03 eV in the final-state part alone), 0.04 eV for Co (5%; 2 molecules; 0.17 eV in the final-state part alone) and 0.18 eV for Si (7%; 6 molecules; 0.11 eV in the final-state part alone). In tests on Al, Cu or Ru, a line moved by 0.02 eV on average and 0.07 at most with the holes twice as far apart, at the same coverage (6 holes, in PBEsol); by 0.01 eV on average and 0.02 at most with a finer k-mesh (6 holes, in PBEsol); by 0.04 eV on average and 0.14 at most with a cutoff of 600 eV and exact projectors (6 holes, in r²SCAN). At the top of a tall species the holes' distance moved one by 0.11 eV. No thicker slab of a metal was tested. No shift of a surface species from a free molecule was checked against measurements, and such a one also has the error of the face's vacuum level. The lines are for this coverage, and include the field of the species in the other cells. In three PBEsol tests outside metals, a quarter of the coverage moved a line by 0.14 to 0.37 eV, or 14 to 27% of the species' change to the vacuum level. A line also depends on its structure: bonds 0.02 Å shorter moved one molecule's Hf 4f by 0.22 eV.", "substrate": {"about": "Its own lines are of a hole in a supercell of 81 atoms of the bulk crystal, at the slab's calculated lattice. The scales' crystals have lattices of their own, so even a pure metal's line can differ a little from the one that sets its scale.", "binding_energy_eV": {"Co 2p3/2": {"r²SCAN": 778.54, "RPBE": 778.61, "PBEsol": 778.59}, "Si 2p3/2": {"r²SCAN": 99.39, "RPBE": 99.5, "PBEsol": 99.58}}, "clean_face's_work_function_eV": {"r²SCAN": 5.29, "RPBE": 5.06, "PBEsol": 5.2}, "work_function_with_the_species_in_r²SCAN_eV": 3.22}, "lines": [{"line": "Zr 3d5/2", "atom": "Zr1", "which_is": "Zr in Zr(NEtMe)4, bonded to 4 N, and to 3 Co of the surface", "atoms_like_it_with_itself": 1, "bond_lengths_ang": {"N": [2.12, 2.31, 2.32, 2.34], "surface Co": [3.23, 3.26, 3.28]}, "height_over_the_clean_face's_outermost_heavy_atom_ang": 1.9, "binding_energy_eV": {"r²SCAN": 180.5, "RPBE": 180.38, "PBEsol": 180.31}, "shifts": [{"from": "free Zr(NEtMe)4's Zr bonded to 4 N", "eV": {"r²SCAN": 0.64, "RPBE": 0.48, "PBEsol": 0.64}, "initial-state_part_in_r²SCAN_eV": 3.18, "final-state_part_in_r²SCAN_eV": -2.54}], "in_r²SCAN": {"bader_charge_without_and_with_the_hole_e": [2.11, 1.77], "species'_gain_of_bader_electrons_with_the_hole": 1.11, "correction_for_the_hole's_images_already_included_eV": 0.0}}, {"line": "N 1s", "atom": "N2", "which_is": "N in Zr(NEtMe)4, bonded to 2 C and Zr, and to Si of the surface", "atoms_like_it_with_itself": 3, "bond_lengths_ang": {"C": [1.48, 1.5], "Zr": [2.34], "surface Si": [1.87]}, "height_over_the_clean_face's_outermost_heavy_atom_ang": 2.0, "binding_energy_eV": {"r²SCAN": 398.78, "RPBE": 398.82, "PBEsol": 398.98}, "shifts": [{"from": "free Zr(NEtMe)4's N bonded to 2 C and Zr", "eV": {"r²SCAN": 1.42, "RPBE": 1.28, "PBEsol": 1.35}, "initial-state_part_in_r²SCAN_eV": 3.44, "final-state_part_in_r²SCAN_eV": -2.02}], "in_r²SCAN": {"bader_charge_without_and_with_the_hole_e": [-1.48, -1.32], "species'_gain_of_bader_electrons_with_the_hole": 0.55, "correction_for_the_hole's_images_already_included_eV": -0.01}}, {"line": "C 1s", "atom": "C3", "which_is": "C in Zr(NEtMe)4, bonded to 3 H and N", "atoms_like_it_with_itself": 4, "bond_lengths_ang": {"H": [1.09, 1.09, 1.1], "N": [1.48]}, "height_over_the_clean_face's_outermost_heavy_atom_ang": 2.5, "binding_energy_eV": {"r²SCAN": 285.38, "RPBE": 285.39, "PBEsol": 285.38}, "shifts": [{"from": "free Zr(NEtMe)4's C bonded to 3 H and N (the mean of 4 such atoms, at 290.77 eV in r²SCAN, which lie from 290.72 to 290.89)", "eV": {"r²SCAN": -0.1, "RPBE": -0.24, "PBEsol": -0.16}, "initial-state_part_in_r²SCAN_eV": 1.89, "final-state_part_in_r²SCAN_eV": -1.99}], "in_r²SCAN": {"bader_charge_without_and_with_the_hole_e": [0.27, -0.82], "species'_gain_of_bader_electrons_with_the_hole": 0.52, "range_of_the_like_atoms'_initial-state_shifts_from_this_one_eV": [-0.06, 0.07], "correction_for_the_hole's_images_already_included_eV": -0.02}}, {"line": "N 1s", "atom": "N4", "which_is": "N in Zr(NEtMe)4, bonded to 2 C and Zr", "atoms_like_it_with_itself": 1, "bond_lengths_ang": {"C": [1.45, 1.46], "Zr": [2.12]}, "height_over_the_clean_face's_outermost_heavy_atom_ang": 4.0, "doubt": "With a hole in every cell the work function is under 2 eV, so the species probably draws too many electrons. In one such test, putting the holes twice as far apart cut those by 30%, and the line by 0.11 eV.", "binding_energy_eV": {"r²SCAN": 397.93, "RPBE": 397.97, "PBEsol": 398.16}, "shifts": [{"from": "free Zr(NEtMe)4's N bonded to 2 C and Zr", "eV": {"r²SCAN": 0.58, "RPBE": 0.43, "PBEsol": 0.53}, "initial-state_part_in_r²SCAN_eV": 2.15, "final-state_part_in_r²SCAN_eV": -1.57}], "in_r²SCAN": {"bader_charge_without_and_with_the_hole_e": [-1.27, -1.19], "species'_gain_of_bader_electrons_with_the_hole": 0.7, "correction_for_the_hole's_images_already_included_eV": -0.14}}, {"line": "C 1s", "atom": "C5", "which_is": "C in Zr(NEtMe)4, bonded to 2 H, N and C", "atoms_like_it_with_itself": 4, "bond_lengths_ang": {"H": [1.09, 1.09], "N": [1.5], "C": [1.52]}, "height_over_the_clean_face's_outermost_heavy_atom_ang": 2.5, "binding_energy_eV": {"r²SCAN": 285.65, "RPBE": 285.65, "PBEsol": 285.68}, "shifts": [{"from": "free Zr(NEtMe)4's C bonded to 2 H, N and C", "eV": {"r²SCAN": 0.16, "RPBE": 0.01, "PBEsol": 0.08}, "initial-state_part_in_r²SCAN_eV": 2.11, "final-state_part_in_r²SCAN_eV": -1.95}], "in_r²SCAN": {"bader_charge_without_and_with_the_hole_e": [0.31, -0.77], "species'_gain_of_bader_electrons_with_the_hole": 0.51, "range_of_the_like_atoms'_initial-state_shifts_from_this_one_eV": [-0.08, 0.01], "correction_for_the_hole's_images_already_included_eV": -0.03}}, {"line": "C 1s", "atom": "C6", "which_is": "C in Zr(NEtMe)4, bonded to 3 H and C", "atoms_like_it_with_itself": 4, "bond_lengths_ang": {"H": [1.09, 1.09, 1.09], "C": [1.52]}, "height_over_the_clean_face's_outermost_heavy_atom_ang": 3.1, "binding_energy_eV": {"r²SCAN": 285.06, "RPBE": 285.09, "PBEsol": 285.06}, "shifts": [{"from": "free Zr(NEtMe)4's C bonded to 3 H and C", "eV": {"r²SCAN": 0.26, "RPBE": 0.1, "PBEsol": 0.17}, "initial-state_part_in_r²SCAN_eV": 1.99, "final-state_part_in_r²SCAN_eV": -1.73}], "in_r²SCAN": {"bader_charge_without_and_with_the_hole_e": [0.05, -1.09], "species'_gain_of_bader_electrons_with_the_hole": 0.5, "range_of_the_like_atoms'_initial-state_shifts_from_this_one_eV": [-0.02, 0.13], "correction_for_the_hole's_images_already_included_eV": -0.05}}, {"line": "Co 2p3/2", "atom": "Co7", "which_is": "surface Co bonded to 7 Si, and to Zr of the species", "atoms_like_it_with_itself": 3, "bond_lengths_ang": {"Si": "2.27 to 2.34", "species Zr": [3.23]}, "height_over_the_clean_face's_outermost_heavy_atom_ang": -0.6, "binding_energy_eV": {"r²SCAN": 778.38, "RPBE": 778.45, "PBEsol": 778.44}, "shifts": [{"from": "the substrate's own line", "eV": {"r²SCAN": -0.16, "RPBE": -0.16, "PBEsol": -0.15}, "initial-state_part_in_r²SCAN_eV": -0.07, "final-state_part_in_r²SCAN_eV": -0.09}], "in_r²SCAN": {"bader_charge_without_and_with_the_hole_e": [-1.14, -0.86], "correction_for_the_hole's_images_already_included_eV": 0.0}}, {"line": "Si 2p3/2", "atom": "Si8", "which_is": "surface Si bonded to 3 Co and Si, and to N of the species", "atoms_like_it_with_itself": 1, "bond_lengths_ang": {"Co": [2.27, 2.28, 2.3], "Si": [2.61], "species N": [1.87]}, "height_over_the_clean_face's_outermost_heavy_atom_ang": 0.1, "binding_energy_eV": {"r²SCAN": 99.36, "RPBE": 99.47, "PBEsol": 99.55}, "shifts": [{"from": "the substrate's own line", "eV": {"r²SCAN": -0.03, "RPBE": -0.03, "PBEsol": -0.03}, "initial-state_part_in_r²SCAN_eV": -0.04, "final-state_part_in_r²SCAN_eV": 0.01}], "in_r²SCAN": {"bader_charge_without_and_with_the_hole_e": [0.91, 0.07], "correction_for_the_hole's_images_already_included_eV": 0.0}}, {"line": "Si 2p3/2", "atom": "Si9", "which_is": "surface Si bonded to 3 Co and 2 Si, and to N of the species", "atoms_like_it_with_itself": 2, "bond_lengths_ang": {"Co": [2.27, 2.28, 2.28], "Si": [2.59, 2.61], "species N": [1.87]}, "height_over_the_clean_face's_outermost_heavy_atom_ang": 0.1, "binding_energy_eV": {"r²SCAN": 99.38, "RPBE": 99.48, "PBEsol": 99.56}, "shifts": [{"from": "the substrate's own line", "eV": {"r²SCAN": -0.01, "RPBE": -0.01, "PBEsol": -0.02}, "initial-state_part_in_r²SCAN_eV": -0.05, "final-state_part_in_r²SCAN_eV": 0.04}], "in_r²SCAN": {"bader_charge_without_and_with_the_hole_e": [0.91, 0.06], "correction_for_the_hole's_images_already_included_eV": 0.0}}], "agreement_of_the_functionals": {"shifts_whose_sign_they_agree_on": 6, "shifts_whose_sign_they_disagree_on": 0, "other_shifts_within_0.1_eV_of_zero_in_one_or_more": 3, "their_mean_span": "0.10 eV, or 27% of the shifts' mean size"}, "clean_face's_top_atoms'_binding_energies_in_r²SCAN_eV": ["Si bonded to 3 Co and 3 Si, 0.0 Å deep: 98.54", "Co bonded to 7 Si, 0.7 Å deep: 778.24", "Si bonded to 4 Co and 3 Si, 1.4 Å deep: 99.23", "Si bonded to 4 Co, 2.9 Å deep: 99.33"], "structure": {"about": "In Å, with z along the outward normal. The atoms with lines are numbered, and the rest of the species and the slab's nearest atoms follow.", "cell_ang": [[11.259, 0.0, 0.0], [-5.629, 9.75, 0.0], [0.0, 0.0, 25.0]], "atoms": ["Zr1 0.00 0.00 0.00", "N2 1.99 1.22 0.10", "C3 1.87 2.60 0.62", "N4 -0.04 -0.15 2.12", "C5 -1.10 -3.03 0.64", "C6 4.27 1.29 1.27", "Co7 -1.78 -1.04 -2.49", "Si8 1.98 1.14 -1.77", "Si9 0.05 -2.22 -1.81", "C -3.52 2.91 1.10", "C -2.11 2.50 0.69", "N -2.01 1.14 0.07", "C -2.93 0.19 0.72", "H -4.23 2.78 0.29", "H -3.88 2.35 1.97", "H -3.50 3.97 1.37", "H -1.48 2.54 1.57", "H -1.71 3.22 -0.03", "H -2.69 -0.82 0.42", "H -2.83 0.28 1.81", "H -3.97 0.37 0.42", "C -1.47 -1.21 3.91", "C -0.15 -1.20 3.13", "C 0.12 1.11 2.81", "H -2.31 -1.43 3.26", "H -1.67 -0.27 4.42", "H -1.43 -1.99 4.68", "H 0.68 -1.09 3.84", "H -0.03 -2.17 2.67", "H -0.71 1.34 3.49", "H 0.20 1.95 2.13", "H 1.04 1.11 3.43", "C -0.81 -4.40 1.23", "N 0.08 -2.32 0.05", "C 1.38 -2.75 0.61", "H -0.18 -4.35 2.12", "H -0.33 -5.05 0.50", "H -1.76 -4.86 1.51", "H -1.84 -3.14 -0.16", "H -1.56 -2.40 1.40", "H 2.16 -2.10 0.22", "H 1.63 -3.76 0.30", "H 1.40 -2.69 1.70", "C 3.07 0.46 0.81", "H 5.07 0.61 1.55", "H 4.04 1.92 2.13", "H 4.64 1.93 0.46", "H 2.62 -0.04 1.68", "H 3.42 -0.31 0.12", "H 2.62 3.25 0.15", "H 2.01 2.62 1.70", "H 0.90 3.01 0.36", "Si -1.93 1.13 -1.79", "Si 0.04 0.02 -3.34", "Co 3.80 2.18 -2.64", "Co 0.03 -4.32 -2.66", "Co 1.87 -1.02 -2.50", "Co 0.02 2.11 -2.48", "Si -3.68 -0.01 -3.31", "Si -1.85 -3.20 -3.31", "Si -3.72 -2.15 -1.91", "Si -1.83 -1.07 -4.83", "Si 1.92 -3.19 -3.31", "Si 1.87 3.24 -3.30", "Si 3.77 0.00 -3.31", "Si 3.80 -2.15 -1.93", "Si 3.79 4.34 -2.04", "Si 5.66 -5.40 -1.91", "Si 5.67 1.10 -2.04", "Si 1.90 -5.39 -2.06", "Co 7.53 2.19 -2.67", "Co 1.91 5.43 -2.55", "Si 9.46 3.25 -3.31", "Co 3.79 -4.31 -2.55", "Co 5.67 -1.06 -2.54"]}, "run_times": ["the ground state of a slab in VASP, in PBEsol and then RPBE and then r²SCAN (130 atoms): 2,233 s on 16 vCPUs (AMD EPYC).", "a core hole of a slab in VASP, in PBEsol and then RPBE and then r²SCAN, 9 runs (130 atoms): 1,622 to 3,633 s each on 16 vCPUs (AMD EPYC, Intel Xeon)."]}